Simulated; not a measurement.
{"formula": "YSc2AuN", "space_group": "P4/mmm", "property": "optical response and colour of a metal", "method": {"name": "r²SCAN", "program": "dft", "known_error": "In our tests on 21 metals, its reflectance near 633 nm missed the measured one by 4 percentage points in the median, but by 19 to 28 in copper, TiN and AuAl₂, and in an earlier test by 38 in VN."}, "notes": ["The spectrum is that of independent particles, without local fields or spin–orbit coupling. The free electrons' damping isn't calculated, but taken as 0.1 eV. The transitions between bands are smeared by 0.1 eV, and their lifetimes, which would smooth peaks and dips, are left out.", "A reflectance is a flat surface's at normal incidence, and the colour is that of its mirror reflection in daylight. They and ε are means over polarisations. The film is free-standing and has that mean ε, and the sunlight is AM1.5G. The sphere is far smaller than the wavelength, and a value for a range is a mean over photon energy.", "r²SCAN puts the filled d bands of Au too high, so any transitions from them begin too low, in a true metal by some tenths of an eV. These are the figures of the magnetic order that is given, and can change much with that order. The plasma energy and colour can be far off if the moments are false.", "The lowest plasmon is taken as the first energy at which ε₁ rises through zero with an ε₂ under 2, or under 5 if that zero is sharp. The strongest peak of energy loss can lie far higher. Over 8 eV ε₁ often grazes zero, so the plasmon can be many eV wide, and another zero could have counted. Its energy hasn't been tested against measurement."], "caution": "The crystal's structure or ground state is in some doubt; see the notes after the results.", "structure": {"cell": {"a": 4.383, "c": 4.78}, "sites": [["Y", "1a", 0, 0, 0], ["Sc", "2e", 0, 0.5, 0.5], ["Au", "1c", 0.5, 0.5, 0], ["N", "1b", 0, 0, 0.5]], "relaxed_in": "r²SCAN", "starting_structure": "a calculated one from the Alexandria database"}, "values": {"unscreened_plasma_energy_of_free_electrons_eV": 2.44, "least_unscreened_plasma_energy_over_polarisations_eV": 1.95, "polarisation_of_plasmon_and_onset": "across c", "lowest_plasmon_eV": 12.65, "interband_onset_eV": null, "reflectance_percent": {"450 nm": 39, "550 nm": 42, "633 nm": 41, "650 nm": 41}, "permittivity_at_633_nm": {"ε1": 5.1, "ε2": 13}, "interband_ε2": {"0.5 eV": 32, "0.75 eV": 23, "1 eV": 16, "1.25 eV": 14, "1.5 eV": 13, "2 eV": 12, "3 eV": 8.7, "5 eV": 7.1}, "colour_CIELAB": {"L*": 71, "a*": -3, "b*": 2, "C*": 4}, "sunlight_absorbed_by_an_opaque_piece_percent": 56, "daylight_through_a_10_nm_film_percent": 34, "width_of_hyperbolic_range_eV": 0.0, "absorption_of_a_small_sphere_in_water_um2_per_um3": {"400 to 700 nm": 18, "700 to 1350 nm": 7.4}, "mean_interband_ε2_from_800_to_2500_nm": 18}, "ground_state": {"method": "r²SCAN", "program": "dft", "energy_above_hull_meV_per_atom": 89, "magnetic_order": "ferromagnetic"}, "notes_on_the_results": {"notes": ["The free electrons' plasma energy is 2.44 eV (2.7 across c and 1.9 along c). The plasmon is given for light polarised across c, where the crystal conducts best. That polarisation's ε₁ first rises through zero at 1.11 eV, but with an ε₂ of 17 that is too damped to count as a plasmon. The lowest zero that is sharp, or has little loss, is the plasmon at 12.65 eV. By axis, the lowest plasmons are: none under 8 eV (a zero at 1.11 eV is too damped) across c and 5.14 eV (a zero at 0.36 eV is too damped) along c.", "For light polarised across c, the ε₂ of the transitions between bands is already over 1 at 0.3 eV, the lowest energy that is looked at, so no onset is given. A clear window, in which it stays under 1 just above the plasmon, is looked for only where the plasmon lies under 5 eV.", "At 633 nm, depending on the polarisation, it reflects 38% across c and 46% along c, a contrast of 8 points.", "The absorption of a small sphere of it in water has no strong, clear peak between 0.5 and 5 eV, but rises to 59 μm² per μm³ by 5 eV. The sphere's plasmon needs ε₁ near −3.5 and a small ε₂.", "From 5.75 eV to 6.54 eV, ε₁ is negative for one polarisation and positive for another, and that is the widest of several such stretches. But to count as hyperbolic it has to be larger in size than ε₂ in both, and no such range is 0.05 eV wide. Within that stretch it comes nearest at 6.00 eV, where ε is 0.78 + 5.8i across c and −1.7 + 6.3i along c.", "The remaining notes are on the crystal's structure and ground state.", "DFT often gives a metal weak moments that the real one lacks, so this one's may not be real."]}, "run_times": {"this_property": ["r²SCAN single point with independent-particle optics (5 atoms, 896 k-points, 448-point k-mesh for the optics, 73 bands, k·p interpolation between the k-points, spin-polarised): 33 s on 4 vCPUs (AMD EPYC)."]}}